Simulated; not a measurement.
{"formula": "Sr4Pt3Cu", "space_group": "Pmm2", "property": "optical response and colour of a metal", "method": {"name": "r²SCAN", "program": "dft", "known_error": "In our tests on 21 metals, its reflectance near 633 nm missed the measured one by 4 percentage points in the median, but by 19 to 28 in copper, TiN and AuAl₂, and in an earlier test by 38 in VN."}, "notes": ["The spectrum is that of independent particles, without local fields or spin–orbit coupling. The free electrons' damping isn't calculated, but taken as 0.1 eV. The transitions between bands are smeared by 0.1 eV, and their lifetimes, which would smooth peaks and dips, are left out.", "A reflectance is a flat surface's at normal incidence, and the colour is that of its mirror reflection in daylight. They and ε are means over polarisations. The film is free-standing and has that mean ε, and the sunlight is AM1.5G. The sphere is far smaller than the wavelength, and a value for a range is a mean over photon energy.", "The lowest plasmon is taken as the first energy at which ε₁ rises through zero with an ε₂ under 2, or under 5 if that zero is sharp. The strongest peak of energy loss can lie far higher."], "values": {"unscreened_plasma_energy_of_free_electrons_eV": 3.21, "least_unscreened_plasma_energy_over_polarisations_eV": 2.5, "polarisation_of_plasmon_and_onset": "along b", "lowest_plasmon_eV": 6.73, "interband_onset_eV": null, "reflectance_percent": {"450 nm": 44, "550 nm": 41, "633 nm": 41, "650 nm": 42}, "permittivity_at_633_nm": {"ε1": 2.2, "ε2": 12}, "interband_ε2": {"0.5 eV": 13, "0.75 eV": 12, "1 eV": 17, "1.25 eV": 19, "1.5 eV": 15, "2 eV": 12, "3 eV": 9.2, "5 eV": 5.2}, "colour_CIELAB": {"L*": 71, "a*": 0, "b*": -2, "C*": 2}, "sunlight_absorbed_by_an_opaque_piece_percent": 55, "daylight_through_a_10_nm_film_percent": 37, "width_of_hyperbolic_range_eV": 0.0, "absorption_of_a_small_sphere_in_water_um2_per_um3": {"400 to 700 nm": 18, "700 to 1350 nm": 7.1}, "mean_interband_ε2_from_800_to_2500_nm": 15}, "structure": {"cell": {"a": 4.283, "b": 4.439, "c": 11.25}, "sites": [["Sr", "1a", 0, 0, 0], ["Sr", "1b", 0, 0.5, 0.2889], ["Sr", "1c", 0.5, 0, 0.5022], ["Sr", "1d", 0.5, 0.5, 0.7744], ["Pt", "1a", 0, 0, 0.7183], ["Pt", "1b", 0, 0.5, 0.5662], ["Pt", "1c", 0.5, 0, 0.2006], ["Cu", "1d", 0.5, 0.5, 0.0886]], "relaxed_in": "r²SCAN", "starting_structure": "a calculated one from the Alexandria database"}, "ground_state": {"method": "r²SCAN", "program": "dft", "energy_above_hull_meV_per_atom": 16, "magnetic_order": "none"}, "notes_on_the_results": {"notes": ["The free electrons' plasma energy is 3.21 eV (3.2 along a, 3.8 along b and 2.5 along c). The plasmon is given for light polarised along b, where the crystal conducts best. That polarisation's ε₁ first rises through zero at 0.79 eV, but with an ε₂ of 26 that is too damped to count as a plasmon. The lowest zero that is sharp, or has little loss, is the plasmon at 6.73 eV. By axis, the lowest plasmons are: none under 8 eV (a zero at 0.78 eV is too damped) along a, 6.73 eV (a zero at 0.79 eV is too damped) along b and 7.60 eV (a zero at 0.64 eV is too damped) along c.", "Up to 8 eV, the mean ε₂ of the transitions between bands has a local peak of 19 at 1.2 eV. For light polarised along b, the ε₂ of the transitions between bands is already over 1 at 0.3 eV, the lowest energy that is looked at, so no onset is given. A clear window, in which it stays under 1 just above the plasmon, is looked for only where the plasmon lies under 5 eV.", "At 633 nm, by axis, ε is 4.5 + 8.1i along a, −3.3 + 18i along b and 5.3 + 10i along c. Depending on the polarisation, it reflects 32% along a, 55% along b and 37% along c, a contrast of 23 points.", "The absorption of a small sphere of it in water has no strong, clear peak between 0.5 and 5 eV, but rises to 106 μm² per μm³ by 5 eV. The sphere's plasmon needs ε₁ near −3.5 and a small ε₂.", "From 1.24 eV to 3.83 eV, ε₁ is negative for one polarisation and positive for another, and that is the widest of several such stretches. But to count as hyperbolic it has to be larger in size than ε₂ in both, and no such range is 0.05 eV wide. Within that stretch it comes nearest at 2.68 eV, where ε is 4.8 + 10i along a, −4.9 + 11i along b and 4.0 + 11i along c."]}, "run_times": {"this_property": ["r²SCAN single point with independent-particle optics (8 atoms, 288 k-points, 94 empty bands, k·p interpolation between the k-points): 31 min on 4 vCPUs (AMD EPYC)."]}}